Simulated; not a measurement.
{"compound": "RhF6", "formula": "F6Rh", "g_per_mol": 216.9, "ligands_with_charges_guessed_from_their_bond_lengths": {"F": "[F-], bound by 1 F in the start"}, "crystal": "This packing is hypothetical. The start is the measured structure of IrF6 (Drews et al., 2006, doi:10.1021/ic052029f; COD 4343835), with its Ir replaced by Rh. A real crystal of the compound, if there is one, may pack or join in another way, which would probably make it less volatile. As it's used here, it's in Pnma and is made of molecules, with 4 F6Rh in a primitive cell.", "method": "Plane-wave PAW DFT in VASP 6.6.1, at 520 eV, without spin–orbit coupling. rev-vdW-DF2 relaxed the crystal, with its cell and in its starting symmetry unless a mode at Γ proved clearly unstable, and the free molecule. r²SCAN-D4, r²SCAN+rVV10 and, in all but the dearest crystals, PBE0-D4 are single points on those structures. The compound is taken to stay this crystal and to evaporate whole: melting, other crystal forms, the loss of a ligand and decomposition weren't calculated, so a value doesn't show that it can be sublimed. Each molecule is in a cube that keeps it over 9 Å from its images, with a dipole correction. The crystal's k-mesh is 3×2×2 for its energies, in a primitive cell of 5.0×8.6×9.4 Å. PBE0's exact exchange is cut off at 7 Å in both phases. No larger or smaller molecule was tried in the vapour. Every method shares rev-vdW-DF2's harmonic vibrations. The crystal has no thermal expansion or disorder, which overstates the entropy of sublimation and the pressure. The gas is ideal, with one conformer and any mirror image. Above its melting point the real pressure is the liquid's, which is lower. The vibrations come from finite differences, of 0.015 Å in the gas and 0.015 Å in the crystal, in a cell of 112 atoms at one k-point, with Phonopy and no dipole–dipole correction. Imaginary modes count as real, and none as under 8 cm⁻¹.", "known_errors": ["In a check against measurements, rev-vdW-DF2 met our marks for enthalpies and temperatures, but missed our mark for changes between like compounds. They're mostly halides, carbonyls, cyclopentadienyls and β-diketonates, with no amide or alkoxide. Some vibrations, single points and gases' shapes were redone after its first scores.", "On 69 measured crystals the enthalpy's mean error was 13% in rev-vdW-DF2, 13% in r²SCAN-D4, 19% in r²SCAN+rVV10 and 11% in PBE0-D4, with biases of +8%, +3%, +17% and +3%. Part of that is the measurements', as two of one compound differ by 13% on average, in the 39 that have several. In rev-vdW-DF2 the change between 92 like pairs was off by 14 kJ/mol (81% of its mean size), with the right sign in 40 of the 53 changes of 10 kJ/mol or more.", "On 29, the kelvins at which a measured pressure is reached were off by 8%, 12%, 8% and 12%, in that order of methods, and the pressures by a mean 1.0, 1.6, 1.0 and 1.7 powers of ten. For the 16 metal-organics, hypothetical packings included, log10 of the calculated pressure over the measured one averaged +1.2, +1.9, +0.1 and +2.4, and 9 M(acac)3's entropies of sublimation were 12 to 20% too high, which r²SCAN+rVV10's high enthalpies offset.", "Hypothetical packings were off by 24% in 25 enthalpies and 15% in 6 temperatures, in rev-vdW-DF2. The worst temperature, ZrBr4's, was off by -44%.", "A second DFT program, our DFT code, repeated 44 early crystals' static energies on the same structures. It differed by a mean 1.5% in r²SCAN+rVV10, but was always lower in rev-vdW-DF2: by 4 to 7% for compounds with carbon, and by up to 18% for halides.", "In small crystals, 680 eV (six tested) or finer grids (five) moved the static energies by 0.6% at most. Another 3 Å on the least vacuum and the mesh's least repeat (eleven) moved them by up to 0.3%, or 2% in SbI3. A larger cell for the vibrations moved six crystals' entropies by up to 1.6%, and their lowest optical modes by up to 7%, but in 39 whose first cell had forces of over 0.04 eV/Å it moved the entropy by up to 6%, and in 17 of those a low mode by 10 to 58%. ", "For a random 30 early molecules of over 35 atoms, a longer search of the gas's shapes, from another seed, gained at most 0.6 kJ/mol (0.3% of the static energy). "], "spin": {"net_unpaired_electrons": "3", "about": "The lowest that was found in r²SCAN, for the molecule relaxed in each of its lower spins. It's held in both phases, with the crystal's molecules parallel.", "others_in_kJ_per_mol_above_it": {"1": 44}}, "sublimation": [{"change": "RhF6, crystal → RhF6, gas", "static_energy_kJ_per_mol": {"rev-vdW-DF2": 37.9, "r²SCAN-D4": 45.8, "r²SCAN+rVV10": 55.1, "PBE0-D4": 37.6, "range": "17.5 kJ/mol, 40% of their mean size"}, "enthalpy_at_298_K_kJ_per_mol": {"rev-vdW-DF2": 32.9, "r²SCAN-D4": 40.8, "r²SCAN+rVV10": 50.1, "PBE0-D4": 32.7, "range": "17.4 kJ/mol, 44% of their mean size"}, "entropy_at_298_K_and_1_bar_J_per_mol_K": 147, "zero_point_change_kJ_per_mol": -2.0}], "vapour_pressure_over_the_crystal": {"°C": [-150, -100, -50, 25], "log10_Pa": {"rev-vdW-DF2": [-1.7, 2.6, 4.9, 6.9], "r²SCAN-D4": [-5.1, 0.2, 3.1, 5.5], "r²SCAN+rVV10": [-9.0, -2.6, 0.9, 3.9], "PBE0-D4": [-1.6, 2.7, 5.0, 6.9], "range": [7.4, 5.3, 4.1, 3.0]}, "K_at_which_it_is_133_Pa_(1_Torr)": {"rev-vdW-DF2": 166, "r²SCAN-D4": 203, "r²SCAN+rVV10": 248, "PBE0-D4": 165, "range": "83 K, 42% of their mean size"}}, "parts_of_the_first_static_energy_kJ_per_mol": {"parting_the_rigid_molecules_in_rev-vdW-DF2": 37.9, "their_relaxing_in_the_gas_in_rev-vdW-DF2": 0.0, "the_D4_term_of_r²SCAN-D4": 22.5, "the_D4_term_of_PBE0-D4": 43.6}, "in_rev-vdW-DF2": {"mean_bonds_Å": {"relaxed_crystal": {"Rh–F": 1.852}, "gas": {"Rh–F": 1.851}}, "crystal": {"density_g_per_cm3": 3.601, "short_contacts_between_molecules_Å": {"F···F": 2.93, "Rh···F": 3.61}, "lowest_optical_modes_at_Γ_cm-1": "28 35 36 38 38 40 41 53 54 56 57 61", "space_group": "Pnma", "hall_symbol": "-P 2ac 2n", "cell_Å_and_degrees": [9.371, 8.564, 4.985, 90.0, 90.0, 90.0], "fractional_sites": "Rh 0.3740 0.2500 0.0927; F 0.2588 0.2500 0.3951; F 0.4875 0.0971 0.2464; F 0.2603 0.0973 0.9396; F 0.4898 0.2500 0.7916"}, "gas": {"RhF6": {"search": "The learned potential OrbMol-v2 relaxed 8 shaken starts, with any groups turned, and no other isomer tried. DFT relaxed the shape that it has in the crystal's start, and the potential's lowest. They ended within 0.3 kJ/mol.", "ligand_atoms_at_bonding_distance": "Rh has 6 F", "dipole_D": 0.0, "symmetry_within_0.3_Å": {"symmetry_number": 24}, "lowest_modes_cm-1": "191 191 191 264 264 264 284 284 284 581 581 624", "structure_Å": "Rh 0.000 0.000 0.000; F 1.301 1.289 -0.265; F -0.925 1.161 1.105; F 0.936 -0.644 1.461; F -0.936 0.644 -1.461; F 0.925 -1.161 -1.105; F -1.301 -1.289 0.265"}}}, "run_times": ["r²SCAN single point on a molecule, to choose its spin, in VASP, 4 runs (7 atoms): 76 to 403 s each on 16 vCPUs (AMD EPYC).", "rev-vdW-DF2 relaxation of a molecule in VASP, 3 runs (7 atoms): 579 to 714 s each on 16 vCPUs (AMD EPYC, Intel Xeon).", "rev-vdW-DF2 relaxation of a crystal and its cell in VASP (28 atoms): 289 s on 16 vCPUs (AMD EPYC).", "rev-vdW-DF2 force constants of a crystal by finite differences in VASP (112 atoms): 4,683 s on 16 vCPUs (AMD EPYC).", "phonons and free energies from the force constants, in Phonopy (28 atoms): 4 s on 4 vCPUs (AMD EPYC).", "single points on a crystal, up to r²SCAN+rVV10, in VASP (28 atoms): 158 s on 16 vCPUs (AMD EPYC).", "single points on a crystal, up to PBE0, in VASP (28 atoms): 3,182 s on 16 vCPUs (AMD EPYC).", "rev-vdW-DF2 single point on a molecule in its crystal's shape, in VASP (7 atoms): 1,647 s on 16 vCPUs (AMD EPYC).", "a search of a molecule's shapes, with the learned potential OrbMol-v2 (7 atoms): 14 s on 8 vCPUs (AMD EPYC).", "rev-vdW-DF2 force constants of a molecule by finite differences in VASP (7 atoms): 620 s on 16 vCPUs (AMD EPYC).", "single points on a molecule, up to r²SCAN+rVV10, in VASP (7 atoms): 1,256 s on 16 vCPUs (AMD EPYC).", "single points on a molecule, up to PBE0, in VASP (7 atoms): 1,331 s on 16 vCPUs (AMD EPYC)."]}